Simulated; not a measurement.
{"formula": "LaYTe2", "space_group": "R3m", "property": "Bader charges", "method": {"name": "r²SCAN+rVV10, with Bader's analysis of the density", "program": "our DFT code", "known_error": "In our tests on over 100 crystals, our DFT code's and VASP's mean charges of an element differed by 0.01 e in the median, and by about 0.3 e at most, in perchlorates, where our DFT code's match a calculation with all the electrons."}, "notes": ["Sites are numbered by element in the order of the structure's list, and are given only where an element's atoms differ by 0.05 e or more.", "A Bader charge is not an oxidation state: in a salt it's usually smaller, and in an alloy it also counts how the atoms share the space.", "Our own script averages the atoms' charges, and gives any maximum of the density on a bond between two like atoms of a non-metal or metalloid to those atoms.", "Electrons between the atoms, as in an electride, count as an atom's unless the density has a maximum there.", "The values leave out spin–orbit coupling."], "caution": "The crystal's structure or ground state is in some doubt; see the notes after the results.", "structure": {"cell": {"a": 4.299, "c": 23.63}, "sites": [["La", "3a", 0, 0, 0], ["Y", "3a", 0, 0, 0.1756], ["Te", "3a", 0, 0, 0.4248], ["Te", "3a", 0, 0, 0.5839]], "relaxed_in": "r²SCAN+rVV10", "starting_structure": "a calculated one from the Alexandria database"}, "values": {"mean_charges_e": {"La": 1.44, "Y": 1.59, "Te": -1.52}, "charges_of_unlike_sites_e": {"Te1": -1.42, "Te2": -1.61}, "mean_basin_volumes_Å3": {"La": 24.8, "Y": 18.8, "Te": 41.2}}, "ground_state": {"method": "r²SCAN+rVV10", "program": "our DFT code", "energy_above_hull_meV_per_atom": 54, "magnetic_order": "none"}, "notes_on_the_results": {"notes": ["The remaining notes are on the crystal's structure and ground state.", "Another structure of this formula, one from Alexandria in space group R-3m, lies 43 meV per atom below the crystal."]}, "run_times": {"this_property": ["Our DFT code, r²SCAN+rVV10 single point with Bader charges (4 atoms, 2,048 k-points): 21 s on 4 vCPUs (AMD EPYC)."]}}